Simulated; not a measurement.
{"formula": "InCr2V2Te8", "space_group": "Imm2", "property": "band gap", "method": {"name": "HSE06, without phonons or spin–orbit coupling", "program": "dft", "known_error": "In our tests HSE06 left no gap in two magnets that are measured to have one of about 1 eV or more."}, "notes": ["The calculation keeps the crystal's symmetry, so it could miss a gap that needs orbitals or charges to order, or atoms to pair.", "The remaining notes are on the crystal's structure and ground state.", "r²SCAN+rVV10 can give a metal moments that are too large, or that the real one lacks, and can choose the wrong order."], "caution": "The crystal's structure or ground state is in some doubt; see the notes after the results.", "structure": {"cell": {"a": 7.939, "b": 8.054, "c": 11.289}, "sites": [["In", "2a", 0, 0, 0], ["Cr", "4d", 0, 0.2338, 0.3741], ["V", "4c", 0.2156, 0, 0.6028], ["Te", "4c", 0.2438, 0, 0.3655], ["Te", "4c", 0.2752, 0, 0.8529], ["Te", "4d", 0, 0.254, 0.6165], ["Te", "4d", 0, 0.2867, 0.1314]], "relaxed_in": "r²SCAN+rVV10", "starting_structure": "a calculated one, made by putting other elements into a structure from the Materials Project or the Crystallography Open Database and relaxing it with the learned potential PET-OMat"}, "values": {"band_gap_eV": 0.0}, "ground_state": {"method": "r²SCAN+rVV10", "program": "dft", "energy_above_hull_meV_per_atom": 39, "band_gap_eV": 0.0, "band_gap_with_spin_orbit_eV": 0.0, "magnetic_order": "ferromagnetic"}, "notes_on_the_results": {"notes": ["The valence and conduction bands overlap, by at least 0.14 eV.", "It isn't counted as a half-metal in HSE06: the majority spin has a gap of 0.15 eV, but the Fermi level lies at or beyond its upper edge.", "The remaining notes are on the crystal's structure and ground state.", "The ground state's bands, in r²SCAN+rVV10, touch or overlap only slightly, and that functional can close a real gap.", "Spin–orbit coupling takes the ground state's density of states at the Fermi level from 0.18 to 0.23 per eV per atom."]}, "run_times": {"this_property": ["HSE06 single point with band energies (13 atoms, 48 k-points, bands at 6 k-points, spin-polarised): 2.8 min on 16 vCPUs (AMD EPYC).", "HSE06 single point with band energies (13 atoms, 48 k-points, bands at 6 k-points, spin-polarised): 1.9 min on 32 vCPUs (AMD EPYC).", "PBEsol+U single point, 6 runs (13 atoms, 2×2×2 k-mesh, spin-polarised): 9 to 32 s each on 4 vCPUs (AMD EPYC), summing to 98 s.", "PBEsol+U search for the lowest filling of the orbitals (13 atoms, 2×2×2 k-mesh, spin-polarised, light settings): 18 s on 4 vCPUs (AMD EPYC).", "PBEsol+U single point, 2 runs (13 atoms, 2×2×2 k-mesh, spin-polarised): 44 s to 1.7 min each on 4 vCPUs (AMD EPYC).", "Together these used 2.1 vCPU-hours."]}}